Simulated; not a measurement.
{"formula": "Hf3Fe2Co", "space_group": "P4/mmm", "property": "magnetocrystalline anisotropy and orbital moments", "method": {"name": "r²SCAN with spin–orbit coupling, in the projected form, by second variation, summed by tetrahedra", "program": "dft", "known_error": "On 20 ferromagnetic metals in our tests, given their measured structures and orders, it had the measured easy direction for 16 and the anisotropy constant within a factor of two for 10, but another order can reverse its sign. r²SCAN has no unique form for spins that can tilt. On 60 random magnets with small cells, in the DFT code but with smearing, older PAW data and coarser k-meshes, the spin–orbit part in its multicollinear form, which we trust less, differed from the projected form's by a median of 21%, and had the other sign for 6. In the projected form, second variation came within 10% of self-consistent runs for 56 of the 58 of those that had both."}, "notes": ["With so heavy an element, second variation can be a third off a self-consistent result.", "The anisotropy is for 0 K, and includes the dipolar energy. We haven't tested the orbital moments against measurements.", "The remaining notes are on the crystal's structure and ground state.", "r²SCAN puts the magnetic metals Cr, Fe and Co too low in energy beside many of their compounds, so one that has been made can seem unstable, most of all where that element is among its competing phases.", "r²SCAN can give a metal moments that are too large, or that the real one lacks, and can choose the wrong order."], "caution": "The crystal's structure or ground state is in some doubt; see the notes after the results.", "structure": {"cell": {"a": 3.139, "c": 9.497}, "sites": [["Hf", "1a", 0, 0, 0], ["Hf", "2g", 0, 0, 0.3302], ["Fe", "2h", 0.5, 0.5, 0.167], ["Co", "1d", 0.5, 0.5, 0.5]], "relaxed_in": "r²SCAN", "starting_structure": "a calculated one from the Alexandria database"}, "values": {"anisotropy_constant_MJ_per_m3": 1.69, "anisotropy_energy_meV_per_magnetic_atom": 0.33, "easy_axis": "b", "direction_is_clear_of_the_k_point_error": true, "orbital_moments_μB": {"spins along b": {"Fe": 0.007, "Co": 0.059}, "spins along c": {"Fe": 0.006, "Co": 0.058}}}, "ground_state": {"method": "r²SCAN", "program": "dft", "energy_above_hull_meV_per_atom": 46, "magnetic_order": "antiferromagnetic", "kind_of_order_is_decided_in_this_method": false}, "notes_on_the_results": {"notes": ["In the calculated order, spins are opposed in half of the Co–Co pairs at 3.14 Å and in half of the Fe–Fe pairs at 3.14 Å. The real crystal's pattern can be another.", "Spin–orbit coupling is added to the collinear state by second variation. In r²SCAN the spin moments within atomic spheres are Fe ±1.16, Co ±1.36 μB. The magnetic atoms are taken to be those of Fe and Co.", "The easiest direction is b. Spins along c cost 0.329 meV per magnetic atom more, and along a, the hardest, 0.337. The barrier between the first two is K = 1.69 MJ/m³, to within about 0.06 from the k-points and how they are summed. The order has less symmetry than the crystal, and this is for the domain whose spins are reversed by the shortest step along b and kept by that along a.", "In meV per magnetic atom, the energy along c less that along b is made of +0.345 from spin–orbit coupling in second variation with smearing, −0.003 from removing the smearing and −0.012 from the dipolar fields between the atoms (without a sample's shape). Half the change in each element's spin–orbit energy is Hf +0.417, Fe −0.053, Co −0.026. That splits what two elements cause together equally between them, and would add up to the first part if second order were exact.", "Orbital moments are means over a site's atoms, projected on orthogonalised (Löwdin) atomic orbitals, in second variation, and positive where parallel to the atom's spin.", "The dipolar part is summed over the spin density of the run without spin–orbit coupling. It leaves out each atom's field on itself, taking an atom to be all the points that lie nearest to it. With touching spheres as the atoms, it would be −0.011 meV per magnetic atom, in place of −0.012.", "In its projected form, r²SCAN sees the spin density only along the direction that is being tested, so a tilt of the spins away from that direction has no exchange field.", "The finest k-mesh has 1,600 points. The directions' energies are summed on it by tetrahedra, which have no smearing but converge more slowly with the k-mesh. The density, the spin and orbital moments and the elements' shares have a Gaussian smearing of 0.1 eV. The PAW data and the cutoff, of 561 eV, are the defaults of the DFT code.", "The remaining notes are on the crystal's structure and ground state.", "The magnetic order is undecided, since the lowest states are too close to rank with confidence.", "In its magnetic order, a distortion strains the crystal by up to 0.9%, which is averaged out in the structure that is given."]}, "run_times": {"this_property": ["r²SCAN single point (12 atoms, 200 k-points, spin-polarised): 1.7 min on 8 vCPUs (Intel Xeon).", "NumPy and SciPy, dipolar sum over the spin density: 12 s on 8 vCPUs (Intel Xeon).", "r²SCAN single point with force-theorem magnetic anisotropy, continued from the converged state (12 atoms, 200 k-points, 1,600-point k-mesh for the non-self-consistent bands, spin-polarised): 9.7 min on 8 vCPUs (Intel Xeon).", "Together these used 93 vCPU-minutes."]}}